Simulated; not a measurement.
{"formula": "Mg2PtAl6", "space_group": "P-3m1", "property": "electric field gradients and quadrupole couplings", "method": {"name": "r²SCAN", "program": "dft", "known_error": "These runs use's own PAW data, which differ from the ground state's."}, "notes": ["The gradients are for atoms at rest. Vzz is the tensor's principal value of largest size. A coupling is the size of eQVzz/h, for the isotope's tabulated quadrupole moment Q (Stone, IAEA, INDC(NDS)-0833, 2021).", "Spin–orbit coupling is left out, which can move the gradients at and beside Pt. In our tests it moved some heavy elements' by next to nothing, and Bi's in Bi₂Se₃ by over half.", "We haven't compared a gradient at Pt with measurement, so the known error doesn't cover it."], "caution": "Some of these results are doubtful; see the notes after them.", "structure": {"cell": {"a": 5.431, "c": 6.249}, "sites": [["Mg", "2d", "1/3", "2/3", 0.0894], ["Pt", "1a", 0, 0, 0], ["Al", "6i", 0.1685, 0.8315, 0.6738]], "relaxed_in": "r²SCAN", "starting_structure": "a calculated one from the Alexandria database"}, "values": {"sites": {"Mg": {"Vzz_1e21_V_per_m2": 0.66, "asymmetry": 0.0, "isotope": "25Mg", "quadrupole_coupling_size_MHz": 3.19, "highest_NQR_line_MHz": 0.958}, "Pt": {"Vzz_1e21_V_per_m2": -13.1, "asymmetry": 0.0, "Vzz_axis": "along c"}, "Al": {"Vzz_1e21_V_per_m2": 1.14, "asymmetry": 0.57, "isotope": "27Al", "quadrupole_coupling_size_MHz": 4.05, "highest_NQR_line_MHz": 1.15}}}, "ground_state": {"method": "r²SCAN", "program": "dft", "energy_above_hull_meV_per_atom": 99, "magnetic_order": "none"}, "notes_on_the_results": {"notes": ["By Löwdin's projections in the DFT code, Pt's d orbitals hold 9.11 electrons, and dxy + dx²−y² − (dxz + dyz)/2 − dz² is +0.15, with z along the axis of Vzz. These counts move charge from anions to cations, so they compare only between sites with like neighbours, and to about 0.03 electron. A positive imbalance makes Vzz more positive, but uneven p orbitals, which aren't counted, often outweigh it.", "The gradient at Pt is what is left of large parts that cancel.", "At Mg and Al, a coarser mesh of k-points may change the gradient by up to a quarter, or by 0.04 × 10²¹ V/m² where it is small."]}, "run_times": {"this_property": ["r²SCAN single point with electric field gradients (9 atoms, 2,925 k-points): 97 s on 4 vCPUs (Intel Xeon).", "r²SCAN single point with electric field gradients on a coarser k-mesh as a check (9 atoms, 1,152 k-points): 17 s on 4 vCPUs (Intel Xeon).", "r²SCAN single point (9 atoms, 648 k-points): 11 s on 4 vCPUs (Intel Xeon).", "Together these used 8.3 vCPU-minutes."]}}